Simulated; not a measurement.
{"formula": "MgIrSn", "space_group": "P4/nmm", "property": "Mössbauer parameters", "of": {"nucleus": "193Ir"}, "method": {"name": "r²SCAN", "program": "dft", "known_error": "These runs use's own PAW data, which differ from the ground state's."}, "notes": ["Spin–orbit coupling is left out, which can move the gradients at and beside Ir and Sn. In our tests it moved some heavy elements' by next to nothing, and Bi's in Bi₂Se₃ by over half."], "caution": "The crystal's structure or ground state is in some doubt; see the notes after the results.", "structure": {"origin_choice": 2, "cell": {"a": 4.294, "c": 6.355}, "sites": [["Mg", "2c", 0.25, 0.25, 0.2716], ["Ir", "2a", 0.75, 0.25, 0], ["Sn", "2c", 0.25, 0.25, 0.7364]], "relaxed_in": "r²SCAN", "starting_structure": "a calculated one from the Alexandria database"}, "values": {"sites": {"Ir": {"isomer_shift_mm_per_s": -0.7, "quadrupole_splitting_mm_per_s": 0.3, "Vzz_1e21_V_per_m2": 1.94, "asymmetry": 0, "Vzz_axis": "along c"}}}, "ground_state": {"method": "r²SCAN", "program": "dft", "energy_above_hull_meV_per_atom": 17, "magnetic_order": "none"}, "notes_on_the_results": {"notes": ["The parameters are for atoms at rest. Velocities are for the γ ray of 73 keV. The splitting has the sign of eQVzz, for the ground level's tabulated quadrupole moment Q of +751 mb (Stone, IAEA, INDC(NDS)-0833, 2021).", "At Ir, a coarser mesh of k-points changes the quadrupole splitting by 0.02 mm/s.", "By Löwdin's projections in the DFT code, Ir's d orbitals hold 8.34 electrons, and dxy + dx²−y² − (dxz + dyz)/2 − dz² is −0.16, with z along the axis of Vzz. These counts move charge from anions to cations, so they compare only between sites with like neighbours, and to about 0.03 electron. A positive imbalance makes Vzz more positive, but uneven p orbitals, which aren't counted, often outweigh it.", "The isomer shift is against Ir metal, from the density at the nucleus by a straight line that is fitted to the measured shifts of 7 sites. So few sites make the known error itself unsure, and five of them are complex ions, which we calculated in salts of our own choice.", "The remaining notes are on the crystal's structure and ground state.", "Another structure of this formula, one from OQMD in space group F-43m, lies 6 meV per atom below the crystal."]}, "run_times": {"this_property": ["r²SCAN single point with electric field gradients (6 atoms, 3,388 k-points): 27 s on 4 vCPUs (Intel Xeon).", "r²SCAN single point with electric field gradients on a coarser k-mesh as a check (6 atoms, 1,620 k-points): 49 s on 4 vCPUs (Intel Xeon).", "r²SCAN single point (6 atoms, 720 k-points): 19 s on 4 vCPUs (Intel Xeon).", "Together these used 6.3 vCPU-minutes."]}}